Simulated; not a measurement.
{"formula": "ScMn4Ga8", "space_group": "I4/mmm", "property": "magnetic ground state among collinear orders", "method": {"name": "r²SCAN", "program": "dft", "known_error": "On metals of V to Ni other than oxides and halides in our tests, it told rightly whether a magnet has a net moment or is an antiferromagnet in 82 of 96, made strong magnets' net moments 14% too large on average, and gave moments to 13 of 22 that have no magnetic order. Its competing phases and elements may have used any of our builds. Put on one zero, their energies agreed within 0.13 meV per atom in nine of ten, but about one magnetic run in fifty ended in another state."}, "notes": ["The moments are spins alone, and a site's is that within a sphere whose radius is about 0.4 of its atom's shortest bond.", "A label such as Ga1 counts that element's sites, in the structure's order.", "Moments that are too large can reverse the polarisation's sign, as they do in iron.", "In our tests r²SCAN made most magnetic metals' net moments too large, a few by over half. A weak moment can be several times too large, and even a large one may not be real."], "caution": "Some of these results are doubtful; see the notes after them.", "structure": {"cell": {"a": 8.694, "c": 5.2}, "sites": [["Sc", "2a", 0, 0, 0], ["Mn", "8f", 0.25, 0.25, 0.25], ["Ga", "8i", 0.3276, 0, 0], ["Ga", "8j", 0.271, 0.5, 0]], "relaxed_in": "r²SCAN", "starting_structure": "a calculated one from the Alexandria database"}, "values": {"magnetic_order": "ferromagnetic", "kind_of_order_is_decided_in_this_method": false, "net_moment_μB_per_formula_unit": 10.11, "magnetisation_T": 0.6, "site_moments_μB": {"Sc": -0.17, "Mn": 2.74, "Ga1": -0.07, "Ga2": -0.08}, "spin_polarisation_at_fermi_level_percent": -37, "list_of_orders": [{"order": "parallel spins", "energy_meV_per_magnetic_atom": 0}, {"order": "spins opposed in none of the Mn–Mn pairs at 2.60 Å and 1/4 at 4.35 Å", "energy_meV_per_magnetic_atom": 17.4}, {"order": "spins opposed in half of the Mn–Mn pairs at 2.60 Å and half at 4.35 Å", "energy_meV_per_magnetic_atom": 22}, {"order": "spins opposed in half of the Mn–Mn pairs at 2.60 Å and 3/4 at 4.35 Å", "energy_meV_per_magnetic_atom": 40}, {"order": "spins opposed in all of the Mn–Mn pairs at 2.60 Å and all at 4.35 Å", "energy_meV_per_magnetic_atom": 55}]}, "ground_state": {"method": "r²SCAN", "program": "dft", "energy_above_hull_meV_per_atom": 58}, "notes_on_the_results": {"notes": ["By their coarse meshes of k-points, the list's energies can be several meV off.", "The polarisation is averaged over about 0.1 eV, and is negative since it favours the minority spin.", "The magnetic order is undecided, since the lowest states are too close to rank with confidence. One of them has opposed spins and no net moment, and the values are for another.", "This is the lowest state found from 11 collinear starts. The list's distances and energies, per Mn, are from rougher runs with fewer k-points, on the structure relaxed from parallel spins. With the two compared states relaxed and with the full k-points, the best other state (spins opposed in half of the pairs at 2.60 Å and half at 4.35 Å) lies 3.9 meV per Mn higher. The best other state turns over less often than the simplest orders do, as with two layers up and two down, or unevenly, as with one spin in four. Against parallel spins, the lowest of the simplest lies at +30 meV per Mn with the full k-points. The list leaves out further states, from +40 up.", "The best other state, which lay at +22 meV per Mn in the rougher runs, has relaxed into a structure that differs from the ground state's by a strain of up to 1.9% and shifts of up to 0.06 Å. A start with parallel spins that is relaxed from there reaches no clearly lower form."]}}